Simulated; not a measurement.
{"formula": "La2Pt3Zn4Ga", "space_group": "P-4m2", "property": "electric field gradients and quadrupole couplings", "method": {"name": "r²SCAN", "program": "dft", "known_error": "These runs use's own PAW data, which differ from the ground state's."}, "notes": ["The gradients are for atoms at rest. Vzz is the tensor's principal value of largest size. A coupling is the size of eQVzz/h, for the isotope's tabulated quadrupole moment Q (Stone, IAEA, INDC(NDS)-0833, 2021). A site's number counts its element's sites in the structure's order.", "Spin–orbit coupling is left out, which can move the gradients at and beside Pt. In our tests it moved some heavy elements' by next to nothing, and Bi's in Bi₂Se₃ by over half."], "caution": "Some of these results are doubtful; see the notes after them.", "values": {"sites": {"La": {"Vzz_1e21_V_per_m2": 4.73, "asymmetry": 0.32, "isotope": "139La", "quadrupole_coupling_size_MHz": 23.5, "highest_NQR_line_MHz": 4.99}, "Pt1": {"Vzz_1e21_V_per_m2": -5.59, "asymmetry": 0.0, "Vzz_axis": "along c"}, "Pt2": {"Vzz_1e21_V_per_m2": -18.5, "asymmetry": 0.01, "Vzz_axis": "along c (towards a neighbouring Zn)"}, "Zn1": {"Vzz_1e21_V_per_m2": -0.9, "asymmetry": 0.0, "isotope": "67Zn", "quadrupole_coupling_size_MHz": 2.66, "highest_NQR_line_MHz": 0.797}, "Zn2": {"Vzz_1e21_V_per_m2": -0.51, "asymmetry": 0.0, "isotope": "67Zn", "quadrupole_coupling_size_MHz": 1.51, "highest_NQR_line_MHz": 0.452}, "Zn3": {"Vzz_1e21_V_per_m2": 3.51, "asymmetry": 0.76, "isotope": "67Zn", "quadrupole_coupling_size_MHz": 10.4, "highest_NQR_line_MHz": 2.85}, "Ga": {"Vzz_1e21_V_per_m2": -4.88, "asymmetry": 0.0, "isotope": "69Ga", "quadrupole_coupling_size_MHz": 20.2, "highest_NQR_line_MHz": 10.1}}}, "structure": {"cell": {"a": 4.168, "c": 11.114}, "sites": [["La", "2g", 0, 0.5, 0.2507], ["Pt", "1a", 0, 0, 0], ["Pt", "2g", 0, 0.5, 0.6373], ["Zn", "1c", 0.5, 0.5, 0.5], ["Zn", "1d", 0, 0, 0.5], ["Zn", "2g", 0, 0.5, 0.8673], ["Ga", "1b", 0.5, 0.5, 0]], "relaxed_in": "r²SCAN", "starting_structure": "a calculated one from the Alexandria database"}, "ground_state": {"method": "r²SCAN", "program": "dft", "energy_above_hull_meV_per_atom": 58, "magnetic_order": "none"}, "notes_on_the_results": {"notes": ["At Pt1, a coarser mesh of k-points changes the gradient by 7%.", "By Löwdin's projections in the DFT code, Pt1's d orbitals hold 9.18 electrons, and dxy + dx²−y² − (dxz + dyz)/2 − dz² is −0.03, with z along the axis of Vzz; Pt2's d orbitals hold 9.24 electrons, and dxy + dx²−y² − (dxz + dyz)/2 − dz² is −0.02, with z along the axis of Vzz. These counts move charge from anions to cations, so they compare only between sites with like neighbours, and to about 0.03 electron. A positive imbalance makes Vzz more positive, but uneven p orbitals, which aren't counted, often outweigh it.", "The gradient at Pt1 and Pt2 is what is left of large parts that cancel.", "At La, Zn1, Zn2, Zn3 and Ga, a coarser mesh of k-points may change the gradient by up to a quarter, or by 0.04 × 10²¹ V/m² where it is small.", "We haven't compared a gradient at Pt1 and Pt2 with measurement, so the known error doesn't cover it."]}, "run_times": {"this_property": ["r²SCAN single point with electric field gradients (10 atoms, 1,960 k-points): 98 s on 4 vCPUs (Intel Xeon).", "r²SCAN single point with electric field gradients on a coarser k-mesh as a check (10 atoms, 968 k-points): 62 s on 4 vCPUs (Intel Xeon).", "r²SCAN single point (10 atoms, 432 k-points): 73 s on 4 vCPUs (Intel Xeon).", "Together these used 16 vCPU-minutes."]}}